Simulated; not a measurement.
{"formula": "Fe4RhPd4", "space_group": "I4/mmm", "property": "electric field gradients and quadrupole couplings", "method": {"name": "r²SCAN", "program": "our DFT code", "known_error": "In our tests on 74 crystals, none a known magnet or with a U, 83 quadrupole couplings lay typically 10% from the measured ones, but small ones can be far off, and in four salts with nearly degenerate d orbitals Fe's Mössbauer splittings were mostly 1.6 to 3 times too large."}, "notes": ["The gradients are for atoms at rest. Vzz is the tensor's principal value of largest size. A coupling is the size of eQVzz/h, for the isotope's tabulated quadrupole moment Q (Stone, IAEA, INDC(NDS)-0833, 2021).", "The gradient at Pd is what is left of large parts that cancel. In our repeats of gradients over 0.3 × 10²¹ V/m² that passed our other checks, our DFT code's and VASP's sizes differed by over a quarter at 3 of 36 sites of Pd and 12 of 55 of Pt.", "The gradients are those of the magnetic state, whose order, uneven filling of the orbitals or slight distortion can give a site a gradient or an asymmetry that the structure's symmetry forbids. Where it makes a site's atoms differ, the largest is given. An NQR line leaves out the hyperfine field of that order, which would split it.", "The remaining notes are on the crystal's structure and ground state.", "r²SCAN puts the magnetic metals Cr, Fe and Co too low in energy beside many of their compounds, so one that has been made can seem unstable, most of all where that element is among its competing phases.", "r²SCAN can give a metal moments that are too large, or that the real one lacks, and can choose the wrong order."], "caution": "Some of these results are doubtful; see the notes after them.", "values": {"sites": {"Fe": {"Vzz_1e21_V_per_m2": -1.7, "asymmetry": 0.9}, "Rh": {"Vzz_1e21_V_per_m2": -2.71, "asymmetry": 0.0}, "Pd": {"Vzz_1e21_V_per_m2": 3.07, "asymmetry": 0.26, "Vzz_axis": "at right angles to c", "isotope": "105Pd", "quadrupole_coupling_size_MHz": 49.0, "highest_NQR_line_MHz": 14.5}}}, "structure": {"cell": {"a": 7.865, "c": 4.028}, "sites": [["Fe", "8i", 0.3336, 0, 0], ["Rh", "2a", 0, 0, 0], ["Pd", "8h", 0.3298, 0.3298, 0]], "relaxed_in": "r²SCAN", "starting_structure": "a calculated one from the Alexandria database"}, "ground_state": {"method": "r²SCAN", "program": "our DFT code", "energy_above_hull_meV_per_atom": 87, "magnetic_order": "ferromagnetic"}, "notes_on_the_results": {"notes": ["By Löwdin's projections, Pd's d orbitals hold 9.32 electrons, and dxy + dx²−y² − (dxz + dyz)/2 − dz² is 0.00, with z along the axis of Vzz. These counts move charge from anions to cations, so they compare only between sites with like neighbours, and to about 0.03 electron. A positive imbalance makes Vzz more positive, but uneven p orbitals, which aren't counted, often outweigh it.", "At Fe and Rh, a coarser mesh of k-points may change the gradient by up to a quarter, or by 0.04 × 10²¹ V/m² where it is small.", "Where the asymmetry is near 1, Vzz's sign and axis say little.", "The remaining notes are on the crystal's structure and ground state.", "The ground state leaves out spin–orbit coupling, which is strong on Rh, and can change or remove the moments, and with them the order and any gap."]}, "run_times": {"this_property": ["Our DFT code, r²SCAN single point with electric field gradients, 2 runs (9 atoms, spin-polarised): 29 s (1,536 k-points) and 2.0 min (4,000 k-points) on 16 vCPUs.", "Our DFT code, r²SCAN single point (9 atoms, 768 k-points, spin-polarised): 2.5 min on 4 vCPUs (Intel Xeon).", "Together these used 51 vCPU-minutes."]}}